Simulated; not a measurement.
{"formula": "Sc6MnIn2", "space_group": "P-62m", "property": "magnetic ordering temperature, exchange couplings and magnons", "method": {"name": "r²SCAN linear response, with a classical Monte Carlo", "program": "The DFT code and UppASD 6.0.2"}, "notes": ["The spins are turned slightly, with all the electrons free to relax, and the energy is mapped on E = −Σ J e·e over pairs of unit vectors, so a positive J favours parallel spins.", "The Curie–Weiss temperature is much rougher than an ordering temperature, and can have the wrong sign where couplings compete.", "A coupling's neighbours are the number of such pairs that an atom of its first site has, on average.", "An element's sites are numbered as they come in the structure.", "The remaining notes are on the crystal's structure and ground state.", "r²SCAN can give a metal moments that are too large, or that the real one lacks, and can choose the wrong order."], "structure": {"cell": {"a": 8.194, "c": 3.553}, "sites": [["Sc", "3f", 0.3859, 0, 0], ["Sc", "3g", 0.7446, 0, 0.5], ["Mn", "1a", 0, 0, 0], ["In", "2d", "1/3", "2/3", 0.5]], "relaxed_in": "r²SCAN", "starting_structure": "a calculated one from the Alexandria database"}, "values": {"curie_temperature_K": 630, "mean_field_temperature_K": 1040, "curie_weiss_temperature_K": 1040, "model_keeps_the_order": true, "magnon_bandwidth_meV": 261, "mean_spins_by_hirshfeld_partitioning_μB": {"Mn": 3.54}, "chief_couplings": [{"pair": "Mn–Mn", "distance_Å": 3.55, "neighbours": 2, "J_meV": 98.9}, {"pair": "Mn–Mn", "distance_Å": 7.11, "neighbours": 2, "J_meV": 3.9}, {"pair": "Mn–Mn", "distance_Å": 8.19, "neighbours": 6, "J_meV": 4.1}, {"pair": "Mn–Mn", "distance_Å": 8.93, "neighbours": 12, "J_meV": 1.7}]}, "ground_state": {"method": "r²SCAN", "program": "dft", "energy_above_hull_meV_per_atom": 44, "magnetic_order": "ferrimagnetic"}, "notes_on_the_results": {"notes": ["In this calculation it is a metal. The moments on Sc1 (0.60 μB) and Sc2 (0.55 μB) count as induced, and not as spins. Induced moments are by Hirshfeld's partitioning. The spins of Mn are given the atoms' own moments, by Hirshfeld's partitioning, since the DFT code's figure for the moment that turns with each is much smaller, or of the other sign. The magnons depend on that choice, and are rough.", "All of one atom's couplings add up to: Mn +268 meV. The model fades them out between 12 and 24 Å, and each sum is of the faded ones, though the chief couplings are given whole.", "In the model this order is stable against every small turn, so no spiral, canting or other order lies lower.", "The magnons are from linear spin-wave theory without anisotropy, and no stiffness is given for the long waves, since it would rest on the net moment, and these spins don't add up to the crystal's. The higher magnons would be broadened by the electrons' spin flips.", "The response is on a k-mesh of 504 points, with a smearing of 0.1 eV.", "A metal's distant couplings converge slowly. In our test on 142 metals of up to 16 atoms, by the force theorem, a k-mesh 1.5 times as fine, with the couplings faded out by 36 Å, changed the mean-field temperature by a median 1%. It changed those stiffnesses and magnon speeds that we would give as values by a median 3%, and one in ten by over 14%, and it reversed the order's stability against small turns in 9 of the metals."]}, "run_times": {"this_property": ["r²SCAN single point (9 atoms, 128 k-points, spin-polarised, light settings): 33 s on 4 vCPUs (AMD EPYC).", "r²SCAN single point with exchange couplings (9 atoms, 504 k-points, spin-polarised): 8.9 min on 16 vCPUs (Intel Xeon).", "UppASD, classical Heisenberg Monte Carlo temperature scan with the model's ground state and spin waves (1 spin and 135 couplings per cell, supercells of some thousands of spins): 3.7 min on 2 vCPUs (AMD EPYC).", "Together these used 2.5 vCPU-hours."]}}